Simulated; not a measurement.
{"formula": "Ca2MgBr6", "space_group": "C2/m", "property": "relaxed structure and formation energy", "method": {"name": "r²SCAN+rVV10", "program": "dft", "known_error": "On layered crystals in our tests, it missed measured formation enthalpies by 0.08 eV per atom and volumes by 1.9% on average. Its competing phases and elements may have used any of our builds. Put on one zero, their energies agreed within 0.13 meV per atom in nine of ten, but about one magnetic run in fifty ended in another state."}, "notes": ["A learned potential took the relaxation's first steps, and DFT finished it. No distortion of lower symmetry was looked for, except any that an order of spins or orbitals brings, so the crystal may be unstable against one.", "The hull is built from a list of measured and predicted phases of these elements, in the same method. Most of those were relaxed by a learned potential and then loosely by DFT, which in a few left the potential's cell as it was.", "A label such as Br1 counts that element's sites, in the structure's order.", "The formation energy is relative to fcc Ca, hcp Mg and solid Br₂.", "Our list of phases has no other structure of this formula, so none was compared.", "The gap of a halide in r²SCAN+rVV10 is typically 25 to 35% too narrow, by our tests."], "structure": {"cell": {"a": 14.45, "b": 4.075, "c": 9.505, "beta": 102.19}, "sites": [["Ca", "4i", 0.3335, 0, 0.6744], ["Mg", "2a", 0, 0, 0], ["Br", "4i", 0.0233, 0, 0.2865], ["Br", "4i", 0.3094, 0, 0.3641], ["Br", "4i", 0.3716, 0, 0.9837]], "relaxed_in": "r²SCAN+rVV10", "before_relaxation": {"source": "a calculated one from the Alexandria database", "space_group": "C2/m", "cell": {"a": 15.129, "b": 4.152, "c": 10.558, "beta": 108.81}, "sites": [["Ca", "4i", 0.3332, 0, 0.6744], ["Mg", "2a", 0, 0, 0], ["Br", "4i", 0.0249, 0, 0.264], ["Br", "4i", 0.3085, 0, 0.3867], ["Br", "4i", 0.3729, 0, 0.963]]}}, "values": {"formation_energy_eV_per_atom": -2.087, "energy_above_hull_meV_per_atom": 16, "cohesive_energy_eV_per_atom": 3.77, "band_gap_eV": 4.85, "gap_is_direct": true, "least_direct_gap_eV": 4.85, "density_g_per_cm3": 3.54, "volume_Å3_per_atom": 30.39, "magnetic_order": "none", "dimensions_of_bonding": 2, "is_polar": false, "nearest_neighbours_Å": {"Mg–Br": 2.67, "Ca–Br": 2.87}, "neighbours": {"Ca": "6 Br (5 at 2.87 and 1 at 2.90 Å) [CaBr₆ octahedron, angles 84 to 96°]", "Mg": "6 Br (2 at 2.67 and 4 at 2.74 Å) [MgBr₆ octahedron, angles 84 to 96°]", "Br1": "1 Mg at 2.67 Å and 2 Ca at 2.87 Å", "Br2": "3 Ca (2 at 2.87 and 1 at 2.90 Å)", "Br3": "2 Mg at 2.74 Å and 1 Ca at 2.87 Å"}, "lowest_mixture_of_other_formulas": [{"formula": "CaBr2", "space_group": "R-3m", "share_of_atoms": 0.667, "formation_energy_eV_per_atom": -2.298, "structure_is_from": "Alexandria"}, {"formula": "MgBr2", "space_group": "P-3m1", "share_of_atoms": 0.333, "formation_energy_eV_per_atom": -1.71, "structure_is_from": "the Materials Project"}], "energy_above_that_mixture_meV_per_atom": 16}, "notes_on_the_results": {"notes": ["Through its 6 Br, Ca shares edges with 4 Ca and 2 Mg. Through its 6 Br, Mg shares edges with 4 Ca and 2 Mg.", "The strongest bonds, judged by their lengths, form layers, and the shortest contact between those is Br–Br at 3.90 Å.", "The CaBr₂ in the mixture lies 7 meV per atom below a measured form, which is in space group Pnnm (COD 4031227).", "No moments survive from a start with parallel spins.", "The band gap is direct, at Γ."]}, "run_times": {"relaxation_and_ground_state": ["The learned potential PET-MAD, first guess at the structure, which DFT may not use (9 atoms): 17 s on 4 vCPUs (AMD EPYC).", "r²SCAN+rVV10 single point (9 atoms, 36 k-points, spin-polarised): 6 s on 4 vCPUs (AMD EPYC).", "r²SCAN+rVV10 relaxation, 3 runs (9 atoms): from 6 s (36 k-points, 7 steps) to 7 s (144 k-points, 2 steps) on 16 vCPUs, summing to 19 s.", "r²SCAN+rVV10 single point with band energies (9 atoms, 36 k-points, bands at 85 k-points): 8 s on 16 vCPUs (Intel Xeon).", "r²SCAN+rVV10 single point with band energies (9 atoms, 36 k-points, bands at 5 k-points): 10 s on 4 vCPUs (Intel Xeon).", "Together these used 9.4 vCPU-minutes."]}}